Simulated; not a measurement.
{"formula": "La2Ga5Al", "space_group": "Amm2", "property": "Bader charges", "method": {"name": "r²SCAN, with Bader's analysis of the density", "program": "our DFT code", "known_error": "In our tests on over 100 crystals, our DFT code's and VASP's mean charges of an element differed by 0.01 e in the median, and by about 0.3 e at most, in perchlorates, where our DFT code's match a calculation with all the electrons."}, "notes": ["Sites are numbered by element in the order of the structure's list, and are given only where an element's atoms differ by 0.05 e or more.", "A Bader charge is not an oxidation state: in a salt it's usually smaller, and in an alloy it also counts how the atoms share the space.", "Our own script averages the atoms' charges, and gives any maximum of the density on a bond between two like atoms of a non-metal or metalloid to those atoms.", "Electrons between the atoms, as in an electride, count as an atom's unless the density has a maximum there."], "structure": {"cell": {"a": 4.493, "b": 6.69, "c": 11.566}, "sites": [["La", "2a", 0, 0, 0], ["La", "2b", 0.5, 0, 0.3328], ["Ga", "2a", 0, 0, 0.5312], ["Ga", "4d", 0, 0.2062, 0.737], ["Ga", "4e", 0.5, 0.208, 0.595], ["Al", "2b", 0.5, 0, 0.7967]], "relaxed_in": "r²SCAN", "starting_structure": "a calculated one from the Open Quantum Materials Database"}, "values": {"mean_charges_e": {"La": 1.38, "Ga": -0.61, "Al": 0.3}, "charges_of_unlike_sites_e": {"Ga1": -0.44, "Ga2": -0.72, "Ga3": -0.59}, "mean_basin_volumes_Å3": {"La": 23.5, "Ga": 21.8, "Al": 17.7}}, "ground_state": {"method": "r²SCAN", "program": "our DFT code", "energy_above_hull_meV_per_atom": 45, "magnetic_order": "none"}, "run_times": {"this_property": ["Our DFT code, r²SCAN single point with Bader charges (8 atoms, 480 k-points): 55 s on 4 vCPUs (AMD EPYC)."]}}